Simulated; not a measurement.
{"formula": "SrGaTaO5", "space_group": "C2/c", "property": "point defect", "of": {"defect": "Ga on Ta's site"}, "method": {"name": "r²SCAN supercell at one k-point, searched from several starting structures in PBEsol, corrected for its size, and set against HSE06's band edges", "program": "VASP 6.6.1, with our DFT code for the band edges and the permittivity, and pydefect 0.10.1 for the correction", "known_error": "This sort of defect wasn't checked systematically, but donors' levels deeper than 0.1 eV were 0.4 eV from measured ones on average, and anion vacancies' 0.6 eV, and localised holes were up to 0.8 eV too deep; formation energies were 0.5 eV off for Schottky and Frenkel pairs, nearly all in halides, and a like calculation of neutral oxygen vacancies was 0.8 eV off."}, "notes": ["Charges from +4 to −2 were calculated, in a supercell of 80 atoms whose images lie 10.5 Å apart. There, at one mean-value k-point, away from Γ, VASP relaxed 24 defect structures with PBEsol, and then, with r²SCAN, the best at each charge that the defect held. A relaxation stops, often at its first step in the second functional, once it is predicted to gain under 4 meV more in the first or 8 meV in the second, and that gain is counted. One that runs out of steps may have up to 50 meV left. The size correction (after Kumagai and Oba) uses a static permittivity of 13 to 38 by axis.", "The remaining notes are on the crystal's structure and ground state.", "In a wide-gap oxide of Ti, V, Nb, Ta, Mo or W, the gap in r²SCAN is typically 0 to 15% below the measured edge of absorption, by our tests."], "caution": "Some of these results are doubtful; see the notes after them.", "values": {"host_band_gap_eV": 5.22, "stable_charges": null, "transition_levels": [{"charges": "+1/0", "above_valence_band_eV": null, "below_conduction_band_eV": null}, {"charges": "0/-1", "above_valence_band_eV": null, "below_conduction_band_eV": null}, {"charges": "-1/-2", "above_valence_band_eV": 1.82, "below_conduction_band_eV": 3.41, "kind": "hole localised at the defect"}], "formation_energy_with_fermi_level_at_valence_band_top_eV": {"+1": 1.84, "0": null, "-1": 4.53, "-2": 6.35}, "formation_energy_with_fermi_level_in_mid_gap_eV": 1.13, "growth_for_these_energies": {"favours_the_defect": "most", "chemical_potentials_from_elements_at_0_K_eV": {"Ga": -3.57, "Ta": -8.68}, "in_equilibrium_with": ["O₂ gas at 1000 K and 1 bar", "solid Ga₂O₃ from the Materials Project", "solid Sr₂GaTaO₆ from the Materials Project"]}, "opposite_growth": {"chemical_potentials_from_elements_at_0_K_eV": {"Ga": -0.09, "Ta": -2.73}, "in_equilibrium_with": ["solid Sr₂Ta₂O₇ from the Materials Project", "solid GaO from our own calculations", "solid SrTa₂O₆ from the Materials Project"], "adds_to_formation_energy_eV": 2.47}, "unpaired_electrons": {"+1": 1, "0": 0, "-1": 1, "-2": 0}, "capture_of_a_carrier": {"charge_before": -1, "captures": "electron", "zero_phonon_line_eV": 3.41, "relaxation_energy_eV": 1.3, "mean_phonon_energy_meV": 53, "huang_rhys_factor": 24.4, "classical_barrier_to_nonradiative_capture_eV": 0.85, "emission_peak_if_radiative_eV": 2.11, "emission_width_at_300_K_eV": 0.7}}, "structure": {"cell": {"a": 6.912, "b": 9.239, "c": 7.482, "beta": 113.98}, "sites": [["Sr", "4e", 0, 0.3301, 0.25], ["Ga", "4e", 0, 0.6864, 0.25], ["Ta", "4a", 0, 0, 0], ["O", "4e", 0, 0.062, 0.25], ["O", "8f", 0.0961, 0.2008, 0.5999], ["O", "8f", 0.2003, 0.4402, 0.9129]], "relaxed_in": "r²SCAN", "starting_structure": "a calculated one from the Alexandria database"}, "ground_state": {"method": "r²SCAN", "program": "our DFT code", "energy_above_hull_meV_per_atom": 0, "magnetic_order": "none"}, "notes_on_the_results": {"notes": ["Aligned by the mean electrostatic potential, HSE06's valence-band top lies 0.74 eV below r²SCAN's, and its conduction-band bottom 0.34 eV above r²SCAN's, whose gap is 4.14 eV with the supercell's settings. These values leave out spin–orbit coupling, which narrows the ground state's gap by 0.05 eV. Unless it is said below, a deep level stays put while those edges move, so its depth changes by that edge's shift.", "The charges' crossing (+1/−2) lies 1.50 eV above the valence-band top. At the level (−1/−2) the hole is localised on a single O (one with 2 Ga and 1 Sr neighbours). Its energy is taken from the orbital that it empties, in the distorted cell with that orbital filled, since r²SCAN would spread it out, and moves with the valence-band top from r²SCAN to HSE06.", "At a charge of −2, it has 6 O at 1.95 to 2.03 Å, where Ta had 6 O at 1.96 to 2.01 Å. At a charge of +1, with one unpaired electron and 92% of the atoms' spin on two O, it has 5 O at 1.83 to 2.14 Å, where Ta had 6 O at 1.96 to 2.01 Å (of which 1 O is now 2.68 Å away), and lies 0.5 Å off the site, and one O atom has moved 1.2 Å off its site, and two O have formed a bond of 1.36 Å. At a charge of −1 the defect has the localised hole. 80% of its orbital is on one O, with 8% on another O nearby. The first O's 2 bonds to Ga, of 1.81 to 2.00 Å, lengthen by between 0.08 and 0.14 Å, and its bond to Sr, of 2.50 Å, lengthens by 0.11 Å. The O moves 0.21 Å relative to those neighbours.", "At a charge of −1 the defect can capture an electron from the conduction-band bottom, which frees 3.41 eV. The atoms then move, by 4.0 amu^½ Å in mass-weighted distance, and give 1.30 eV to phonons, so the emission peaks at 2.11 eV. Of that relaxation, 0.38 eV is the correction for the cell's size, mostly for the ions' polarisation beyond it. The motion and its forces are only those within the cell. By the forces that set off that motion, the phonons' mean energy is 53 meV, and so the Huang–Rhys factor is 24. That makes the band 0.62 eV wide at half its height in the cold, and 0.70 eV at 300 K. The two states' parabolas cross 0.85 eV up, which is the classical barrier to capture without light. Any error in HSE06's gap passes into these energies. Stiff modes rule the phonons' mean energy, so the Huang–Rhys factor is a lower bound. In our tests in GaN, this method's emission peaks were 0.15 to 0.9 eV too low.", "These further numbers aren't settled. A state at a charge of +2 isn't counted, since this method can't put a further, loosely held hole on the same footing as the trapped first one. If it is counted, then by r²SCAN's own states, at +4, +2, +1, 0, −1 and −2, without the trapped one, (+2/+1) lies 0.14 eV above the valence-band top.", "The closed shell at a charge of 0 came out unstable beside a stable open one, from whose structure it wasn't started. So a lower form or spin of it may have been missed, and its energy and levels aren't settled. By this method a hole also traps itself in the perfect crystal, by 0.84 eV, so no more than the rest of its depth binds it to the defect.", "These numbers aren't settled, and are only for information. The charges that came out stable are +1, −1 and −2. With the Fermi level at the valence-band top, the formation energy came out at 3.51 eV at a charge of 0. Counted from the valence-band top, the runs put the level (+1/−1) at 1.35 eV.", "O₂ is taken as no richer than at 1000 K and 1 bar, and all else is at 0 K. With the Fermi level less than 2.05 eV below the conduction-band bottom its energy is below zero, so it would form until it had pushed the Fermi level back.", "Its structure at a charge of 0 isn't described here, and may differ by bonds that are broken or made. No charge more negative than −2 was calculated, so any level at which this Ga takes electrons into its own s shell is missing. Only the nearest neighbours are listed, so longer bonds may be left out. In such a compound of Ta, HSE06's gap may be too wide as well as too narrow, and the levels' depths err with it. The edges' error also passes into the formation energies of charged states, and of those with a shallow or localised carrier."]}, "run_times": {"this_property": ["Our DFT code, r²SCAN single point (16 atoms, 45 k-points): 3 s on 4 vCPUs (AMD EPYC 9R05).", "Our DFT code, HSE06 single point with band energies (16 atoms, 24 k-points, bands at 1 k-point): 41 s on 16 vCPUs (AMD EPYC).", "Our DFT code, r²SCAN single point with band energies (16 atoms, 100 k-points, bands at 4 k-points): 12 s on 4 vCPUs (Intel Xeon 6975P-C).", "Our DFT code, r²SCAN DFPT Γ-point phonons, permittivity and Born charges with their ground state (16 atoms, 45 k-points, further k-points of its own for the field's response): 27 s on 16 vCPUs (AMD EPYC).", "pydefect, finite-size charge corrections, 33 runs: 2 to 4 s each on 4 vCPUs, summing to 85 s.", "Its runs, timed or not, include those on the perfect crystal, and any on an element, but not those behind its hull of competing phases."]}}